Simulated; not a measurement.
{"formula": "YScNpO6", "space_group": "P-31c", "property": "relaxed structure and formation energy", "method": {"name": "r²SCAN+U (U = 1 eV on Np)", "program": "dft", "known_error": "On 18 oxides and halides of Np and Pu in our tests, each left out of the fit of its elements' energies, it missed measured formation enthalpies by 0.04 eV per atom on average, but, partly against estimated enthalpies, it put some halides 0.05 to 0.27 too low."}, "notes": ["A learned potential took the relaxation's first steps, and DFT finished it. No distortion of lower symmetry was looked for, except any that an order of spins or orbitals brings, so the crystal may be unstable against one.", "The values with spin–orbit coupling rest on a further run, with no atom moved and the spins started along c. All the others leave it out.", "The hull is built from a list of measured and predicted phases of these elements, in the same method. Most of those were relaxed by a learned potential and then loosely by DFT, which in a few left the potential's cell as it was.", "The energies of the metals with a U, and of O₂, F₂ and Cl₂, each have a shift that is fitted to measured formation enthalpies.", "Our list of phases has no other structure of this formula, so none was compared.", "The moments on neptunium are the spins alone, without the orbital moment, which opposes the spin and is usually as large or larger. The real moments on neptunium, and their order, may be quite different, or they may vanish.", "Neptunium has no stable isotope, so this crystal is radioactive.", "The formation energy isn't corrected for spin–orbit coupling.", "In our tests on NpO₂ and PuO₂, the gap in r²SCAN+U was 0.9 to 1.4 eV too narrow (against the measured gaps in McCleskey et al., J. Appl. Phys. 113, 013515, 2013).", "With spin–orbit coupling a gap in r²SCAN+U is usually too narrow, so it needn't be nearer the real one than the gap without.", "r²SCAN+U can choose the wrong magnetic order, or give one to a crystal that really has none."], "caution": "Some of these results are doubtful; see the notes after them.", "values": {"formation_energy_eV_per_atom": -3.485, "energy_above_hull_meV_per_atom": 36, "band_gap_eV": 2.75, "gap_is_direct": false, "least_direct_gap_eV": 2.77, "density_g_per_cm3": 6.26, "volume_Å3_per_atom": 13.75, "magnetic_order": "ferromagnetic", "kind_of_order_is_decided_in_this_method": false, "net_moment_μB_per_formula_unit": 1.0, "band_gap_with_spin_orbit_eV": 2.5, "dimensions_of_bonding": 3, "is_polar": false, "nearest_neighbours_Å": {"Np–O": 2.06, "Sc–O": 2.11, "Y–O": 2.31}, "neighbours": {"Y": "6 O at 2.31 Å [YO₆ octahedron]", "Sc": "6 O at 2.11 Å [ScO₆ octahedron, angles 80 to 96°]", "Np": "6 O at 2.06 Å [NpO₆ octahedron, angles 82 to 95°]", "O": "1 Np at 2.06 Å, 1 Sc at 2.11 Å and 1 Y at 2.31 Å"}, "shortest_distances_of_other_pairs_Å": {"Sc–Np": 3.17, "Y–Sc": 3.96, "Y–Np": 3.96}, "lowest_mixture_of_other_formulas": [{"formula": "Sc2NpO6", "space_group": "P4_2/mnm", "share_of_atoms": 0.5, "formation_energy_eV_per_atom": -3.494, "structure_is_from": "Alexandria"}, {"formula": "YNpO4", "space_group": "R-3m", "share_of_atoms": 0.267, "formation_energy_eV_per_atom": -3.625, "structure_is_from": "Alexandria"}, {"formula": "Y6NpO12", "space_group": "R-3", "share_of_atoms": 0.211, "formation_energy_eV_per_atom": -3.826, "structure_is_by_analogy": true}, {"formula": "O2", "share_of_atoms": 0.022}], "energy_above_that_mixture_meV_per_atom": 36}, "structure": {"cell": {"a": 5.49, "c": 9.485}, "sites": [["Y", "2b", 0, 0, 0], ["Sc", "2c", "1/3", "2/3", 0.25], ["Np", "2d", "2/3", "1/3", 0.25], ["O", "12i", 0.0065, 0.3529, 0.6361]], "relaxed_in": "r²SCAN+U (U = 1 eV on Np)", "before_relaxation": {"source": "a calculated one from the Alexandria database", "space_group": "P-31c", "cell": {"a": 5.525, "c": 9.6}, "sites": [["Y", "2b", 0, 0, 0], ["Sc", "2c", "1/3", "2/3", 0.25], ["Np", "2d", "2/3", "1/3", 0.25], ["O", "12i", 0.0073, 0.3532, 0.6366]]}}, "notes_on_the_results": {"notes": ["The lowest orders that were compared lie within 1 meV per magnetic atom of each other, so in this method the crystal would order only below about 10 K, if at all, unless other pairs of spins couple more strongly.", "Through its 6 O, Y shares corners with 6 Sc and 6 Np. Through its 6 O, Sc shares edges with 3 Np, and corners with 6 Y. Through its 6 O, Np shares edges with 3 Sc, and corners with 6 Y.", "The formation energy is relative to hcp Y (ferromagnetic in r²SCAN, unlike the real metal; the moments lower that metal by about 40 meV per Y atom), hcp Sc (ferromagnetic in r²SCAN, unlike the real metal; the moments lower that metal by about 40 meV per Sc atom), Np's fitted energy and O₂'s fitted energy.", "The magnetic order is undecided, since the lowest states are too close to rank with confidence.", "The gap depends on the order: in r²SCAN+U and on the same k-points, another state, with opposed spins and no net moment, has a gap that is 0.10 eV wider.", "Occupations of the f shells' natural orbitals, out of 1 for each spin, with U = 1 eV on Np: Np, majority 0.99, 0.38, 0.36 × 2, 0.13 × 3 and minority 0.28, 0.25 × 2, 0.12 × 3, 0.01. These 5f orbitals are found without spin–orbit coupling, which would mix them, so the real states are combinations of them.", "The electrons with a U may settle in several states, and this is the lowest that a search found in this cell.", "The band gap is indirect, from Γ to a point near k = (0.25, 0, 0). Both edges of the gap belong to the majority spin. The least direct gap within one spin lies at Γ. Here k is in the reciprocal axes of the conventional cell."]}, "run_times": {"relaxation_and_ground_state": ["The learned potential PET-OMat, first guess at the structure, which DFT may not use (18 atoms): 10 s on 4 vCPUs (Intel Xeon).", "r²SCAN+U single point, 9 runs (18 atoms): from 15 s (48 k-points, light settings) to 48 s (96 k-points, spin-polarised, light settings) on 4 vCPUs (Intel Xeon), summing to 5.2 min.", "r²SCAN+U single point, 7 runs (spin-polarised): from 15 s (18 atoms, 48 k-points) to 44 s (18 atoms, 196 k-points) on 16 vCPUs (Intel Xeon), summing to 3.4 min.", "r²SCAN+U search for the lowest filling of the orbitals, 2 runs (18 atoms, 12 k-points, spin-polarised, light settings): 17 s to 3.5 min each on 4 vCPUs (Intel Xeon).", "r²SCAN+U relaxation (18 atoms, 48 k-points, spin-polarised, 5 steps): 53 s on 16 vCPUs (Intel Xeon).", "r²SCAN+U single point with band energies, 2 runs (18 atoms, 196 k-points, spin-polarised): 13 s (bands at 15 k-points) and 17 s (bands at 53 k-points) on 16 vCPUs.", "r²SCAN+U single point with band energies (18 atoms, 24 k-points, bands at 16 k-points, spin-polarised): 73 s on 4 vCPUs (Intel Xeon).", "r²SCAN+U+SOC single point with band energies, 2 runs (18 atoms, 24 k-points): 64 s (bands at 16 k-points) and 3.0 min (with a search for the band edges over many further k-points) on 16 vCPUs (Intel Xeon).", "Together these used 3.0 vCPU-hours."]}}